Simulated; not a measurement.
{"formula": "TiMnRhIr", "space_group": "F-43m", "property": "Bader charges", "method": {"name": "r²SCAN, with Bader's analysis of the density", "program": "our DFT code", "known_error": "In our tests on over 100 crystals, our DFT code's and VASP's mean charges of an element differed by 0.01 e in the median, and by about 0.3 e at most, in perchlorates, where our DFT code's match a calculation with all the electrons."}, "notes": ["A Bader charge is not an oxidation state: in a salt it's usually smaller, and in an alloy it also counts how the atoms share the space.", "Our own script averages the atoms' charges, and gives any maximum of the density on a bond between two like atoms of a non-metal or metalloid to those atoms.", "Electrons between the atoms, as in an electride, count as an atom's unless the density has a maximum there.", "The values leave out spin–orbit coupling.", "The remaining notes are on the crystal's structure and ground state.", "r²SCAN can give a metal moments that are too large, or that the real one lacks, and can choose the wrong order."], "structure": {"cell": {"a": 6.132}, "sites": [["Ti", "4a", 0, 0, 0], ["Mn", "4b", 0.5, 0.5, 0.5], ["Rh", "4c", 0.25, 0.25, 0.25], ["Ir", "4d", 0.75, 0.75, 0.75]], "relaxed_in": "r²SCAN", "starting_structure": "a calculated one from the Alexandria database"}, "values": {"mean_charges_e": {"Ti": 1.59, "Mn": 0.82, "Rh": -0.89, "Ir": -1.52}, "mean_basin_volumes_Å3": {"Ti": 8.8, "Mn": 10.2, "Rh": 17.6, "Ir": 20.9}}, "ground_state": {"method": "r²SCAN", "program": "our DFT code", "energy_above_hull_meV_per_atom": 0, "magnetic_order": "ferromagnetic"}, "run_times": {"this_property": ["Our DFT code, r²SCAN single point with Bader charges (4 atoms, 15×15×15 k-mesh, spin-polarised): 44 s on 4 vCPUs (AMD EPYC)."]}}